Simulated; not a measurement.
{"formula": "Ba6IrPt2", "space_group": "R-3", "property": "relaxed structure and formation energy", "method": {"name": "r²SCAN", "program": "our DFT code", "known_error": "On alloys and other crystals with few anions or none in our tests, it missed measured formation enthalpies by 0.05 eV per atom and volumes by 1.5% on average. Its competing phases and elements may have used any of our builds. Put on one zero, their energies agreed within 0.13 meV per atom in nine of ten, but about one magnetic run in fifty ended in another state."}, "notes": ["A learned potential took the relaxation's first steps, and DFT finished it. No distortion of lower symmetry was looked for, except any that an order of spins or orbitals brings, so the crystal may be unstable against one.", "The values with spin–orbit coupling rest on a further run, with no atom moved. All the others leave it out. In our tests on six compounds, our DFT code and VASP differed by 0.01 eV per atom on average in the coupling's effect on the formation energy.", "The hull is built from a list of measured and predicted phases of these elements, in the same method. Most of those were relaxed by a learned potential and then loosely by DFT, which in a few left the potential's cell as it was.", "In our tests the cohesive energies of 22 transition metals missed by 0.4 eV per atom on average, and a compound carries its elements' errors in proportion.", "The states at the Fermi level are averaged over about 0.1 eV.", "The formation energy is relative to bcc Ba, fcc Ir and fcc Pt.", "Our list of phases has no other structure of this formula, so none was compared."], "structure": {"cell": {"a": 7.862, "c": 22.433}, "sites": [["Ba", "18f", 0.0107, 0.3123, 0.9152], ["Ir", "3a", 0, 0, 0], ["Pt", "6c", 0, 0, 0.1753]], "relaxed_in": "r²SCAN", "before_relaxation": {"source": "a calculated one from the Alexandria database", "space_group": "R-3", "cell": {"a": 7.895, "c": 22.582}, "sites": [["Ba", "18f", 0.0063, 0.3143, 0.9152], ["Ir", "3a", 0, 0, 0], ["Pt", "6c", 0, 0, 0.1741]]}}, "values": {"formation_energy_eV_per_atom": -0.51, "energy_above_hull_meV_per_atom": 60, "cohesive_energy_eV_per_atom": 3.92, "band_gap_eV": 0.0, "states_at_fermi_level_per_eV_per_atom": 0.69, "unenhanced_sommerfeld_coefficient_mJ_per_K2_per_mol_of_atoms": 1.63, "density_g_per_cm3": 5.83, "volume_Å3_per_atom": 44.48, "magnetic_order": "none", "formation_energy_with_spin_orbit_eV_per_atom": -0.46, "band_gap_with_spin_orbit_eV": 0.0, "states_at_fermi_level_with_spin_orbit_per_eV_per_atom": 0.74, "dimensions_of_bonding": 3, "is_polar": false, "nearest_neighbours_Å": {"Ba–Ir": 3.07, "Ba–Pt": 3.14}, "neighbours": {"Ba": "1 Ir at 3.07 Å and 2 Pt at 3.14 and 3.15 Å", "Ir": "6 Ba at 3.07 Å [octahedron, angles 86 to 94°]", "Pt": "6 Ba (3 at 3.14 and 3 at 3.15 Å) [octahedron, angles 83 to 95°]"}, "shortest_distances_of_other_pairs_Å": {"Ir–Pt": 3.93}, "lowest_mixture_of_other_formulas": [{"formula": "Ba2Pt", "space_group": "R-3m", "share_of_atoms": 0.381, "formation_energy_eV_per_atom": -0.723, "structure_is_from": "Alexandria"}, {"formula": "Ba3Pt", "space_group": "R-3", "share_of_atoms": 0.381, "formation_energy_eV_per_atom": -0.579, "structure_is_from": "our own calculations"}, {"formula": "Ba8Ir7", "space_group": "P-6m2", "share_of_atoms": 0.238, "formation_energy_eV_per_atom": -0.312, "structure_is_from": "our own calculations"}], "energy_above_that_mixture_meV_per_atom": 60}, "notes_on_the_results": {"notes": ["No lower state came from starting with parallel spins. The first, coarse run had moments, which died in the relaxation."]}, "run_times": {"relaxation_and_ground_state": ["The learned potential PET-MAD, first guess at the structure, which DFT may not use (9 atoms): 13 s on 4 vCPUs (AMD EPYC).", "Our DFT code, r²SCAN single point, 4 runs (9 atoms): from 10 s (98 k-points, light settings) to 28 s (98 k-points, spin-polarised, light settings) on 4 vCPUs, summing to 79 s.", "Our DFT code, r²SCAN relaxation, 2 runs (9 atoms): 11 s (245 k-points, 2 steps) and 22 s (100 k-points, spin-polarised, 5 steps) on 16 vCPUs (AMD EPYC).", "Our DFT code, r²SCAN single point with band energies (9 atoms, 5×5×5 k-mesh, bands at 112 k-points): 10 s on 16 vCPUs (AMD EPYC).", "Our DFT code, r²SCAN single point with density of states (9 atoms, 4×4×4 k-mesh, 8×8×8 k-mesh for the density of states): 7 s on 16 vCPUs (AMD EPYC).", "Our DFT code, r²SCAN+SOC single point with density of states (9 atoms, 4×4×4 k-mesh, 8×8×8 k-mesh for the density of states): 42 s on 16 vCPUs (AMD EPYC).", "Together these used 31 vCPU-minutes."]}}